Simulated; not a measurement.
{"material": "amorphous Zr₃₁Cu₂₇Mo₂₆N₁₆", "nominal_atomic_percent": {"Cu": 27.0, "Mo": 26.0, "N": 16.0, "Zr": 31.0}, "how_its_cells_were_made": "The learned potential PET-MAD-S 1.6 cooled 6 melts of about 100 atoms (starting temperature 3200 to 3800 K) at 70 to 83 K/ps, with its pressure corrected to DFT's, to 45% of their starting temperature, and then to 300 K in a few ps. VASP, in r²SCAN at one k-point, without spin, then relaxed each glass's atoms and volume at 0 K. Springs keep nitrogen atoms from pairing while a cell is hot, so a real melt might lose that nitrogen as gas. So fast a quench leaves more disorder than a real glass has, and the composition may really crystallise or unmix.", "cell": "Number 5 of 6. One cell's values scatter about the glass's.", "atoms_in_the_cell": {"Cu": 26, "Mo": 25, "N": 16, "Zr": 30}, "structure": {"method": "A learned potential's quench, relaxed in r²SCAN by VASP.", "cubic_cell_side_angstrom": 11.402, "positions_angstrom": {"Cu": [[0.41, 9.53, 1.78], [6.69, 11.28, 9.07], [0.14, 10.43, 6.62], [4.34, 1.73, 0.48], [1.97, 11.21, 2.81], [5.17, 11.07, 11.08], [0.31, 8.34, 8.0], [0.33, 10.11, 4.11], [5.72, 6.24, 6.4], [6.73, 4.42, 7.98], [2.21, 8.52, 9.46], [10.05, 4.42, 2.57], [4.29, 0.3, 2.39], [1.55, 8.54, 5.64], [3.83, 10.36, 9.12], [2.39, 10.38, 7.18], [5.69, 1.51, 4.95], [6.33, 3.62, 5.78], [7.19, 11.11, 6.21], [8.32, 5.92, 3.43], [9.8, 7.07, 7.19], [10.45, 8.67, 5.56], [4.78, 9.5, 2.0], [6.0, 2.11, 2.56], [8.22, 5.14, 5.96], [0.74, 6.42, 6.77]], "Mo": [[6.51, 5.69, 10.78], [9.85, 8.27, 2.97], [9.9, 2.39, 0.99], [5.2, 8.18, 4.36], [6.18, 9.08, 7.3], [9.49, 10.82, 2.41], [0.3, 6.6, 1.96], [5.35, 4.06, 0.89], [7.66, 3.91, 1.66], [2.92, 4.18, 11.12], [10.81, 1.41, 7.56], [10.91, 1.43, 3.11], [11.17, 2.99, 9.62], [10.84, 0.08, 0.27], [10.26, 3.03, 5.48], [3.72, 10.12, 4.73], [2.17, 7.02, 0.15], [10.15, 4.52, 7.74], [7.39, 8.48, 2.4], [4.7, 5.81, 9.02], [2.92, 5.18, 2.24], [10.38, 6.06, 9.6], [0.89, 3.62, 6.71], [9.27, 0.79, 9.74], [0.23, 4.71, 0.2]], "N": [[4.11, 6.6, 3.43], [8.51, 5.91, 10.19], [6.85, 7.71, 0.4], [2.5, 3.49, 5.35], [3.51, 4.09, 9.22], [3.37, 3.32, 1.51], [1.38, 6.11, 3.59], [3.56, 8.36, 0.84], [7.25, 8.91, 9.14], [7.59, 10.52, 1.63], [7.45, 1.77, 9.59], [1.61, 1.75, 3.29], [4.21, 1.85, 8.12], [1.4, 0.59, 10.84], [10.06, 10.21, 10.09], [3.75, 5.89, 7.18]], "Zr": [[0.94, 3.85, 3.71], [8.25, 2.48, 3.89], [6.58, 10.84, 3.57], [4.7, 0.22, 7.0], [2.91, 5.78, 5.13], [8.14, 9.5, 11.12], [2.53, 8.17, 2.97], [1.61, 2.02, 1.03], [5.86, 5.16, 3.74], [1.56, 1.12, 5.43], [3.62, 2.67, 3.6], [10.72, 6.12, 4.71], [5.47, 2.69, 9.62], [8.82, 6.43, 0.83], [5.32, 8.48, 10.22], [7.86, 7.98, 5.33], [9.02, 9.77, 8.11], [0.59, 10.85, 9.2], [5.05, 6.91, 1.45], [2.68, 10.34, 0.26], [7.99, 2.05, 7.4], [11.15, 8.39, 10.89], [2.38, 1.96, 9.19], [3.67, 8.05, 7.23], [3.97, 3.64, 6.99], [7.58, 6.88, 8.45], [1.81, 5.43, 8.84], [9.59, 11.39, 5.22], [8.5, 3.68, 10.22], [7.38, 1.0, 0.5]]}}, "density": {"method": "The volume that VASP's r²SCAN gave after the learned potential's quench.", "known_error": "Against 31 measured amorphous metals it was 3% high on average, and its root-mean-square error in a change was 9%.", "g_per_cm3": 7.86}, "resistivity": {"method": "Calculated by the Kubo–Greenwood formula, in r²SCAN without spin, by our plane-wave PAW DFT code, at 500 eV on a shifted 3×3×3 mesh. The formula's delta function is broadened to a half-width of 0.1 eV at 1/e of its height. The conductivity is averaged over the axes. The structure is VASP's relaxed one, with no thermal motion, so the temperature enters only by the Fermi function. Spin–orbit coupling, localisation beyond the cell, and a real sample's impurities, voids and surfaces are left out.", "known_error": "It narrowly missed our bar on 93 measured amorphous metals with under 40% of Mn, Fe and Co. It was about 10% low on average, and the root-mean-square error of the logarithm was 26% (32% among films), against 53% for one constant. By a split made afterwards, the 71 that are based on transition metals give 21% against 28%, with 83% of clearly different pairs in the right order, where our bar is 85%. All ten that measure over 300 µΩ cm came out at 0.4 to 0.7 of that. Only one of the 93 held nitrogen, and none was a boride or phosphide of an early transition metal.", "at_300_k_microohm_cm": 175.0, "at_other_broadenings_microohm_cm": {"0.05 eV": 171.0, "0.2 eV": 177.0, "0.4 eV": 173.0}, "notes_on_the_results": {"cautions": ["Among the checked alloys that were calculated at 100 to 200 µΩ cm, one constant did as well as this method (22%), so a small difference from another such alloy may not be real."]}}, "density_of_states": {"method": "Our sums over the same levels, in r²SCAN without spin, by our plane-wave PAW DFT code, each broadened by exp(−x²/s²) with s = 0.15 eV, and counting both spins.", "known_error": "It wasn't checked against measurements. A measured Sommerfeld coefficient is larger than the bare one, by the electrons' coupling to vibrations and spins.", "at_the_fermi_level_per_ev_and_atom": 0.58}, "run_times": ["r²SCAN ground state and Kubo–Greenwood sums in our DFT code (97 atoms): 226 s on 16 vCPUs (AMD EPYC)."]}